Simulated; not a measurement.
{"step": "Al(CH3)3* → Al(CH3)2* + CH3*", "face": "CoAl(110)", "about": "Part of a network of reactions for the thermal atomic layer deposition of CoAl on itself. The slab was cut from the crystal at rev-vdW-DF2's lattice (a = 2.839 Å), and is 6.2 Å thick, with its lowest 50% of atoms held and Al and Co outermost. It's the face that NiAl and RhAl have lowest in rev-vdW-DF2, and its surface energy is 5% above that of CoAl's own lowest, (210), at the middle of the film's range of chemical potentials. In rev-vdW-DF2's tests of this slab with Cl, CO and an adatom, a finer k-mesh than the energies' moved an energy of adsorption by up to 0.02 eV (0.8%), a wider cell (where the site was the same) by 0.006 eV (0.3%), and more held layers by 0.04 eV (1.9%), where the percentages are of those energies' mean size. The clean slab has no moment in rev-vdW-DF2, but r²SCAN+rVV10 has a magnetic state that is 41 meV an atom lower, which isn't used.", "method": "Plane-wave PAW DFT in our DFT code. rev-vdW-DF2 made the structures and vibrations, from starts that learned potentials proposed, and r²SCAN+rVV10, optB88-vdW and RPBE are single points on those structures. optB88-vdW is close kin to rev-vdW-DF2, so their agreement shows little, and RPBE has no dispersion, so it binds large fragments too weakly. A star marks what is adsorbed. Each fragment is alone in its cell on a clean face, where a film that grows is crowded and rough. Energies are electronic, with no zero-point energy unless they say so. The slab is Al32Co32, with its lowest 32 atoms held, in a cell of 0.91 nm² by 22.5 Å, with a dipole correction. Its k-mesh is 2×2 shifted for structures and 3×3 shifted for energies, which are extrapolated from a Gaussian smearing of 0.2 eV. Each energy had a search for lower electronic states. rev-vdW-DF2's also tested for a magnet, and the other methods have spin only where it found one. Wavenumbers are with the slab held still, so by the reduced mass the stretch of a bond to one of its atoms is too low, by up to about half where that atom is much the lighter. Reactants and products are each at their lowest found, and apart, from runs that aren't among those timed here. For a metal complex that any cycle doses, a whole silane, H2, O2, O3 and N2O, that is only among the forms in which it lands from the gas. Free molecules and solids were relaxed in rev-vdW-DF2 too, in cells and meshes of their own, and each method has one cutoff for them and the slab. Atoms count as bonded within 1.22 times the sum of their covalent radii plus 0.1 Å, and hollows of different stacking aren't told apart.", "search": "The learned potential PET-MAD began 36 scans and 80 guesses with the bonds half made, and refined the lowest. Another learned potential climbed from 32 copies of the lowest tops. DFT tried 4 of the lowest paths, and a lower one may exist. Moves between sites and conformers are taken to be faster than the step. One calculator jumped between all these structures, which is the likely cause of any warning on its trajectory's energy.", "known_errors": ["Against 15 barriers of small molecules on Ru, Rh, Ir and NiAl, derived from measurements (three are those of functionals that match molecular beams, one of them RPBE), the mean absolute error was 0.41 eV (46% of the mean size) in rev-vdW-DF2, 0.50 (55%) in r²SCAN+rVV10, 0.35 (39%) in optB88-vdW and 0.16 (18%) in RPBE. On average rev-vdW-DF2 put the 7 from the gas 0.56 eV (77%) too low, the 5 splittings on the surface 0.29 eV (31%) too low and the 3 recombinations 0.28 eV (22%) too high. In rev-vdW-DF2, 29 differences between them of over 0.2 eV (0.87 on average) were 58% off, and 86% had the right sign. So rev-vdW-DF2 missed our pass mark (0.2 eV and 25%, with differences under 50% off and 85% right in sign). RPBE met it. Trends between faces are barely tested. No measured case had a halogen, a precursor or a large ligand, or was on Mo or a silicide.", "In all 26 whole reactions that were checked against tabulated enthalpies (of metal halides, carbonyls and RuO₄), all four methods put the way from the gaseous precursor to the film too far uphill, by a mean 1.6 to 1.9 eV a molecule (47% to 57% of the mean size). Their spread doesn't show this error, and how it's shared among the steps is unknown.", "A random 162 steps were searched again on PET-MAD alone, about three times as hard and from another seed. In rev-vdW-DF2 its top was over 0.1 eV lower (about 14% of a typical barrier) in 24, and that much higher in 11. Only 10 of the lower ones were converged saddles that lead to the products, and those were at most 0.5 eV lower.", "As a test of the program alone, VASP made r²SCAN+rVV10 single points on the same structures for 1099 steps of smaller fragments without spin. Its barriers differed from our DFT code's by a mean 0.004 eV (0.6% of their mean size), and by at most 0.03."], "outcome": "The top is a saddle that was converged on DFT's forces, with a negative curvature along its mode. DFT relaxations from its two sides gave the structures before and after it. Those could stop at 0.05 eV/Å, so either may be a shelf and no true minimum. It's the highest point of a path of several stages, not all of which DFT followed. ", "top_above_the_reactants_eV": {"rev-vdW-DF2": 0.06, "r²SCAN+rVV10": 0.08, "optB88-vdW": 0.08, "RPBE": 0.09, "range": "0.03 eV, of values near zero (0.02 eV without RPBE)"}, "top_above_the_free_molecule_eV": {"rev-vdW-DF2": -1.27, "r²SCAN+rVV10": -1.62, "optB88-vdW": -1.12, "RPBE": -0.09, "range": "1.53 eV, 149% of their mean size (0.50 eV without RPBE)", "signs": "agree"}, "reaction_energy_eV": {"rev-vdW-DF2": -0.59, "r²SCAN+rVV10": -0.49, "optB88-vdW": -0.59, "RPBE": -0.69, "range": "0.20 eV, 34% of their mean size (0.10 eV without RPBE)", "signs": "agree"}, "rates": {"about": "By transition-state theory, at kT/h over the highest in free energy of the top and the two sides, with no tunnelling, diffusion or count of equivalent paths. Where two fragments meet, a constant is per site, and is to be multiplied by both coverages. The adsorbate's atoms vibrate harmonically on a rigid slab, with imaginary modes and those under 50 cm⁻¹ raised to that, which understates the entropy of what is loosely bound.", "°C": [200, 300, 400], "forward": {"rev-vdW-DF2_zero_point_change_to_the_top_eV": -0.02, "rev-vdW-DF2_prefactor_over_the_top_at_300_°C_per_s": "1.8e+12", "log10_rate_constant_per_s": {"rev-vdW-DF2": [11.9, 12.0, 12.0], "r²SCAN+rVV10": [11.6, 11.8, 11.8], "optB88-vdW": [11.6, 11.7, 11.8], "RPBE": [11.5, 11.7, 11.8], "range": [0.4, 0.3, 0.2], "range_without_RPBE": [0.3, 0.3, 0.2]}}, "backward": {"rev-vdW-DF2_zero_point_change_to_the_top_eV": 0.06, "rev-vdW-DF2_prefactor_over_the_top_at_300_°C_per_s": "1.8e+11", "log10_rate_constant_per_s": {"rev-vdW-DF2": [3.8, 5.1, 6.0], "r²SCAN+rVV10": [4.7, 5.8, 6.6], "optB88-vdW": [3.6, 4.9, 5.8], "RPBE": [2.4, 3.9, 5.0], "range": [2.3, 1.9, 1.6], "range_without_RPBE": [1.1, 0.9, 0.8]}}, "from_the_gas": {"about": "Of an ideal gas that is trapped at every collision, and then either leaves or takes this step, on 15 sites a nm².", "collisions_per_site_and_s_at_10_Pa": [9500.0, 8600.0, 8000.0], "log10_chance_per_collision": {"rev-vdW-DF2": [0.0, 0.0, 0.0], "r²SCAN+rVV10": [0.0, 0.0, 0.0], "optB88-vdW": [0.0, 0.0, 0.0], "RPBE": [-5.9, -5.9, -5.9], "range": [5.9, 5.9, 5.9], "range_without_RPBE": [0.0, 0.0, 0.0]}}}, "in_rev-vdW-DF2": {"apart": {"Al(CH3)3*": "Al to 1 Al and 2 Co; C to 1 Co (×2)", "Al(CH3)2*": "Al to 2 Al and 2 Co", "CH3*": "C to 1 Al and 2 Co"}, "along_the_path": {"before": {"eV_against_the_top_on_the_structures_mesh": -0.07, "parting_Al1–C10_Å": 2.16, "bonded": "Al to 1 Al and 2 Co; C to 1 Co (×2)"}, "top": {"eV_against_the_top_on_the_structures_mesh": 0.0, "parting_Al1–C10_Å": 2.3, "bonded": "Al to 2 Al and 2 Co; C to 1 Co (×2)"}, "after": {"eV_against_the_top_on_the_structures_mesh": -0.79, "parting_Al1–C10_Å": 2.84, "bonded": "Al to 2 Al and 2 Co; C to 2 Co (×2); H to 1 Co (×2)"}}, "at_the_top": {"bonds_to_the_slab_Å": {"Al1–Co(s)": [2.37, 2.39], "Al1–Al(s)": [2.62, 3.16], "C2–Co(s)": [2.17], "C10–Co(s)": [2.13]}, "own_bonds_Å": {"Al1–C2": 2.21, "Al1–C6": 1.97, "Al1–C10": 2.3}, "bader_charge_e": 0.06, "bader_charges_e": {"Al1": 1.82, "C2": -0.5, "C6": -0.7, "C10": -0.52}, "work_function_eV": {"clean": 5.0, "with_it": 4.3}, "d_band_centre_of_the_bonded_atoms_when_clean_eV": -0.72, "largest_move_of_a_slab_atom_Å": 0.27, "wavenumbers_cm-1": "119i 75 98 120 131 149 168 194 211 247 269 296 363 384 577 625 656 672 690 707 717 1185 1214 1267 1371 1378 1382 1400 1406 1421 2699 2704 2859 2877 2928 2952 2995 2999 3009", "structure_Å": "Al1 0.00 0.00 1.88; C2 1.99 0.94 2.09; H3 1.81 0.13 2.84; H4 3.09 0.88 2.08; H5 1.75 1.88 2.61; C6 -0.82 0.63 3.55; H7 -0.51 0.04 4.43; H8 -1.91 0.57 3.48; H9 -0.56 1.68 3.74; C10 -0.76 -2.16 2.01; H11 -1.53 -1.69 2.65; H12 -1.19 -3.19 1.86; H13 0.12 -2.38 2.65; Al(s) -1.32 1.01 -0.15; Al(s) 2.05 -1.39 -0.08; Co(s) 1.22 0.97 0.07; Co(s) -0.48 -1.41 0.04"}}, "doubts": ["Some of these results are doubtful; see the notes after them."], "notes_on_the_results": {"doubts": ["On PET-MAD the molecule broke as it landed in 50 of 112 tries, so it probably also has a faster way to split than this one."]}, "run_times": ["a search for a fragment's poses with the learned potential PET-MAD (77 atoms): 1,484 s on 16 vCPUs (AMD EPYC).", "a search for a step's saddles with the learned potential PET-MAD (77 atoms): 3,092 s on 16 vCPUs (AMD EPYC).", "rev-vdW-DF2 search for a saddle and its ends in our DFT code, with the learned potential PET-MAD choosing the steps, 2 runs (77 atoms): 322 to 934 s each on 16 vCPUs (AMD EPYC).", "rev-vdW-DF2 relaxation of a slab in our DFT code (64 atoms): 17 s on 16 vCPUs (AMD EPYC).", "rev-vdW-DF2 single point on a slab in our DFT code, with a search for lower electronic states, 3 runs (64 to 77 atoms): 11 to 514 s each on 16 vCPUs (AMD EPYC, Intel Xeon).", "r²SCAN+rVV10 single point on a slab in our DFT code, with a search for lower electronic states, 2 runs (64 to 77 atoms): 62 to 126 s each on 16 vCPUs (AMD EPYC).", "optB88-vdW single point on a slab in our DFT code, with a search for lower electronic states, 2 runs (64 to 77 atoms): 23 to 44 s each on 16 vCPUs (AMD EPYC).", "RPBE single point on a slab in our DFT code, with a search for lower electronic states, 2 runs (64 to 77 atoms): 15 to 30 s each on 16 vCPUs (AMD EPYC).", "searches for saddles and their ends with a learned potential, and not DFT (77 atoms): 24 s on one shared H100.", "rev-vdW-DF2 force constants of an adsorbate by finite differences in our DFT code, 3 runs (77 atoms): 210 to 446 s each on 16 vCPUs (AMD EPYC, Intel Xeon)."]}